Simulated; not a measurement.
{"formula": "Ca3Mg4Au4", "space_group": "Immm", "property": "relaxed structure and formation energy", "method": {"name": "r²SCAN", "program": "our DFT code", "known_error": "On alloys and other crystals with few anions or none in our tests, it missed measured formation enthalpies by 0.05 eV per atom and volumes by 1.5% on average. Its competing phases and elements may have used any of our builds. Put on one zero, their energies agreed within 0.13 meV per atom in nine of ten, but about one magnetic run in fifty ended in another state."}, "notes": ["A learned potential took the relaxation's first steps, and DFT finished it. No distortion of lower symmetry was looked for, except any that an order of spins or orbitals brings, so the crystal may be unstable against one.", "The values with spin–orbit coupling rest on a further run, with no atom moved. All the others leave it out. In our tests on six compounds, our DFT code and VASP differed by 0.01 eV per atom on average in the coupling's effect on the formation energy.", "The hull is built from a list of measured and predicted phases of these elements, in the same method. Most of those were relaxed by a learned potential and then loosely by DFT, which in a few left the potential's cell as it was.", "In our tests the cohesive energies of 22 transition metals missed by 0.4 eV per atom on average, and a compound carries its elements' errors in proportion.", "The states at the Fermi level are averaged over about 0.1 eV.", "A label such as Ca1 counts that element's sites, in the structure's order.", "The formation energy is relative to fcc Ca, hcp Mg and fcc Au.", "Our list of phases has no other structure of this formula, so none was compared."], "values": {"formation_energy_eV_per_atom": -0.661, "energy_above_hull_meV_per_atom": 13, "cohesive_energy_eV_per_atom": 3.1, "band_gap_eV": 0.0, "states_at_fermi_level_per_eV_per_atom": 0.43, "unenhanced_sommerfeld_coefficient_mJ_per_K2_per_mol_of_atoms": 1.01, "density_g_per_cm3": 6.61, "volume_Å3_per_atom": 22.95, "magnetic_order": "none", "formation_energy_with_spin_orbit_eV_per_atom": -0.677, "band_gap_with_spin_orbit_eV": 0.0, "states_at_fermi_level_with_spin_orbit_per_eV_per_atom": 0.44, "dimensions_of_bonding": 3, "is_polar": false, "nearest_neighbours_Å": {"Mg–Au": 2.74, "Ca–Au": 3.14}, "neighbours": {"Ca1": "6 Au (4 at 3.28 and 2 at 3.36 Å) and 8 Mg at 3.70 Å", "Ca2": "6 Au (4 at 3.14 and 2 at 3.15 Å), 6 Mg (4 at 3.35 and 2 at 3.46 Å) and 1 Ca at 3.50 Å", "Mg": "4 Au (2 at 2.74, 1 at 2.76 and 1 at 2.85 Å), 3 Mg (1 at 3.11 and 2 at 3.22 Å) and 5 Ca (2 at 3.35, 1 at 3.46 and 2 at 3.70 Å)", "Au1": "2 Mg at 2.76 Å, 1 Au at 3.01 Å and 6 Ca (4 at 3.14 and 2 at 3.28 Å)", "Au2": "6 Mg (4 at 2.74 and 2 at 2.85 Å) and 3 Ca (2 at 3.15 and 1 at 3.36 Å)"}, "lowest_mixture_of_other_formulas": [{"formula": "CaMgAu", "space_group": "Pnma", "share_of_atoms": 0.662, "formation_energy_eV_per_atom": -0.685, "structure_is_from": "OQMD"}, {"formula": "Ca2Mg3Au4", "space_group": "P2_1/c", "share_of_atoms": 0.234, "formation_energy_eV_per_atom": -0.703, "structure_is_from": "Alexandria"}, {"formula": "Mg5Au3", "space_group": "I4/mcm", "share_of_atoms": 0.104, "formation_energy_eV_per_atom": -0.542, "structure_is_from": "Alexandria"}], "energy_above_that_mixture_meV_per_atom": 13}, "structure": {"cell": {"a": 4.255, "b": 7.99, "c": 14.854}, "sites": [["Ca", "2a", 0, 0, 0], ["Ca", "4j", 0.5, 0, 0.3823], ["Mg", "8l", 0, 0.3056, 0.3255], ["Au", "4h", 0, 0.1883, 0.5], ["Au", "4i", 0, 0, 0.2261]], "relaxed_in": "r²SCAN", "before_relaxation": {"source": "a calculated one from the Alexandria database", "space_group": "Immm", "cell": {"a": 4.159, "b": 8.199, "c": 15.164}, "sites": [["Ca", "2a", 0, 0, 0], ["Ca", "4j", 0.5, 0, 0.3845], ["Mg", "8l", 0, 0.3062, 0.3267], ["Au", "4h", 0, 0.1971, 0.5], ["Au", "4i", 0, 0, 0.2307]]}}, "notes_on_the_results": {"notes": ["The relaxed crystal is itself among the listed phases, one from Alexandria.", "No lower state came from starting with parallel spins."]}, "run_times": {"relaxation_and_ground_state": ["The learned potential PET-MAD, first guess at the structure, which DFT may not use (11 atoms): 12 s on 4 vCPUs (Intel Xeon).", "Our DFT code, r²SCAN single point, 4 runs (11 atoms): from 11 s (135 k-points, light settings) to 21 s (135 k-points, spin-polarised, light settings) on 4 vCPUs (AMD EPYC), summing to 69 s.", "Our DFT code, r²SCAN single point (11 atoms, 384 k-points): 10 s on 16 vCPUs (AMD EPYC).", "Our DFT code, r²SCAN relaxation (11 atoms, 160 k-points, 5 steps): 12 s on 16 vCPUs (AMD EPYC).", "Our DFT code, r²SCAN single point with band energies (11 atoms, 192 k-points, bands at 176 k-points): 16 s on 16 vCPUs (AMD EPYC).", "Our DFT code, r²SCAN single point with density of states (11 atoms, 80 k-points, 640-point k-mesh for the density of states): 13 s on 16 vCPUs (AMD EPYC).", "Our DFT code, r²SCAN+SOC single point with density of states (11 atoms, 80 k-points, 640-point k-mesh for the density of states): 35 s on 16 vCPUs (AMD EPYC).", "Together these used 28 vCPU-minutes."]}}